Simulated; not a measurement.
{"formula": "CsPCl6", "space_group": "R-3m", "property": "Bader charges", "method": {"name": "r²SCAN+rVV10, with Bader's analysis of the density", "program": "our DFT code", "known_error": "In our tests on over 100 crystals, our DFT code's and VASP's mean charges of an element differed by 0.01 e in the median, and by about 0.3 e at most, in perchlorates, where our DFT code's match a calculation with all the electrons."}, "notes": ["A Bader charge is not an oxidation state: in a salt it's usually smaller, and in an alloy it also counts how the atoms share the space.", "Our own script averages the atoms' charges, and gives any maximum of the density on a bond between two like atoms of a non-metal or metalloid to those atoms.", "The remaining notes are on the crystal's structure and ground state.", "The gap of a halide in r²SCAN+rVV10 is typically 25 to 35% too narrow, by our tests."], "values": {"mean_charges_e": {"Cs": 0.9, "P": 2.14, "Cl": -0.51}, "mean_basin_volumes_Å3": {"Cs": 38.9, "P": 6.9, "Cl": 29.2}}, "structure": {"cell": {"a": 6.624, "c": 17.648}, "sites": [["Cs", "3a", 0, 0, 0], ["P", "3b", 0, 0, 0.5], ["Cl", "18h", 0.1538, 0.8462, 0.4297]], "relaxed_in": "r²SCAN+rVV10", "starting_structure": "a calculated one, made by putting other elements into a structure from the Materials Project or the Crystallography Open Database and relaxing it with the learned potential PET-OMat"}, "ground_state": {"method": "r²SCAN+rVV10", "program": "our DFT code", "energy_above_hull_meV_per_atom": 20, "magnetic_order": "none"}, "notes_on_the_results": {"notes": ["The remaining notes are on the crystal's structure and ground state.", "The crystal lies 20 meV per atom above another structure of this formula, one from OQMD in space group Pa-3."]}, "run_times": {"this_property": ["Our DFT code, r²SCAN+rVV10 single point with Bader charges (8 atoms, 6×6×6 k-mesh): 29 s on 4 vCPUs (Intel Xeon)."]}}